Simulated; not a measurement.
{"formula": "C12H6F6N2O", "space_group": "C2/c", "property": "band gap", "method": {"name": "HSE06, without phonons or spin–orbit coupling, but for the values that name the coupling", "program": "dft", "known_error": "In our tests on crystals of molecules or rare-gas atoms, HSE06's gap was 2 to 4.6 eV narrower than our G₀W₀'s and 3.8 narrower than one measured band gap, though 0.3 above one edge of absorption."}, "notes": ["HSE06's band edges were sought on its k-mesh, at points where the ground state's bands lie at or near their edges, and where its own levels pointed to a narrower gap. So a place that symmetry doesn't fix is usually taken from those bands, and is only rough.", "Coordinates of k are in the reciprocal axes of the conventional cell."], "structure": {"cell": {"a": 10.681, "b": 11.455, "c": 10.058, "beta": 113.3}, "sites": [["C", "8f", 0.0059, 0.1896, 0.0482], ["C", "8f", 0.0696, 0.4433, 0.8744], ["C", "8f", 0.0799, 0.294, 0.0246], ["C", "8f", 0.1934, 0.4891, 0.9694], ["C", "8f", 0.2047, 0.3289, 0.1273], ["C", "8f", 0.2385, 0.0699, 0.9021], ["H", "8f", 0.1413, 0.0383, 0.8257], ["H", "8f", 0.233, 0.4323, 0.441], ["H", "8f", 0.2563, 0.2789, 0.2251], ["O", "4e", 0, 0.4954, 0.25], ["N", "8f", 0.0117, 0.3493, 0.9], ["F", "8f", 0.0413, 0.1193, 0.5687], ["F", "8f", 0.085, 0.1244, 0.1607], ["F", "8f", 0.1041, 0.2224, 0.4261]], "relaxed_in": "r²SCAN+rVV10", "starting_structure": "a measured one from the Crystallography Open Database"}, "values": {"band_gap_eV": 4.58, "gap_type": "indirect", "valence_top_at": "Γ", "conduction_bottom_at": "near k = (0.4, 0, 0.12)", "least_direct_gap_eV": 4.62, "least_direct_gap_at": "near k = (0.29, 0.04, 0.07)", "band_gap_with_spin_orbit_eV": 4.58}, "ground_state": {"method": "r²SCAN+rVV10", "program": "dft", "energy_above_hull_meV_per_atom": 268, "band_gap_eV": 3.72, "magnetic_order": "none"}, "notes_on_the_results": {"notes": ["At their nearest, the two edges' k-points lie 0.30 Å⁻¹ apart.", "Spin–orbit coupling doesn't change the gap in r²SCAN on this structure, and so is taken not to change HSE06's.", "The remaining notes are on the crystal's structure and ground state.", "Its volume ends 6% smaller than in the measured structure from which it began. The calculation leaves out thermal and zero-point expansion."]}, "run_times": {"this_property": ["HSE06 single point with band energies (54 atoms, 12 k-points, bands at 5 k-points): 70 s on 16 vCPUs (Intel Xeon).", "r²SCAN single point, 2 runs (54 atoms): 7 s (18 k-points) and 36 s (96 k-points) on 16 vCPUs.", "r²SCAN single point with band energies, 3 runs (54 atoms, 18 k-points): from 19 s (bands at 48 k-points) to 22 s (bands at 32 k-points) on 16 vCPUs (Intel Xeon), summing to 60 s.", "r²SCAN+SOC single point with band energies (54 atoms, 18 k-points, with a search for the band edges over many further k-points): 57 s on 16 vCPUs (Intel Xeon).", "Together these used 61 vCPU-minutes.", "Of these, the runs added for a study of the band edges with spin–orbit coupling (methods run: r²SCAN, r²SCAN+SOC) used 43 vCPU-minutes.", "A calculation may also rest on runs that weren't added for it."]}}